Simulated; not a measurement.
{"formula": "SrCu2In", "space_group": "R-3m", "property": "Bader charges", "method": {"name": "r²SCAN, with Bader's analysis of the density", "program": "our DFT code", "known_error": "In our tests on over 100 crystals, our DFT code's and VASP's mean charges of an element differed by 0.01 e in the median, and by about 0.3 e at most, in perchlorates, where our DFT code's match a calculation with all the electrons."}, "notes": ["A Bader charge is not an oxidation state: in a salt it's usually smaller, and in an alloy it also counts how the atoms share the space.", "Our own script averages the atoms' charges, and gives any maximum of the density on a bond between two like atoms of a non-metal or metalloid to those atoms.", "Electrons between the atoms, as in an electride, count as an atom's unless the density has a maximum there."], "values": {"mean_charges_e": {"Sr": 1.38, "Cu": -0.53, "In": -0.32}, "mean_basin_volumes_Å3": {"Sr": 21.9, "Cu": 21.0, "In": 28.8}}, "structure": {"cell": {"a": 4.479, "c": 15.998}, "sites": [["Sr", "3a", 0, 0, 0], ["Cu", "6c", 0, 0, 0.1894], ["In", "3b", 0, 0, 0.5]], "relaxed_in": "r²SCAN", "starting_structure": "a calculated one from the Alexandria database"}, "ground_state": {"method": "r²SCAN", "program": "our DFT code", "energy_above_hull_meV_per_atom": 72, "magnetic_order": "none"}, "run_times": {"this_property": ["Our DFT code, r²SCAN single point with Bader charges (4 atoms, 2,560 k-points): 15 s on 4 vCPUs (AMD EPYC)."]}}